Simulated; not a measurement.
{"formula": "CaGaO(BO3)", "space_group": "Ccc2", "property": "point defect", "of": {"defect": "Si on Ga's site"}, "method": {"name": "r²SCAN supercell at one k-point, searched from several starting structures in PBEsol, corrected for its size, and set against HSE06's band edges", "program": "VASP 6.6.1, with our DFT code for the band edges and the permittivity, and pydefect 0.10.1 for the correction"}, "notes": ["Charges from +1 to −1 were calculated, in a supercell of 84 atoms whose images lie 10.2 Å apart. There, at one mean-value k-point, away from Γ, VASP relaxed twelve defect structures with PBEsol, and then, with r²SCAN, the best at each charge that the defect held. A relaxation stops, often at its first step in the second functional, once it is predicted to gain under 4 meV more in the first or 8 meV in the second, and that gain is counted. One that runs out of steps may have up to 50 meV left. The size correction (after Kumagai and Oba) uses a static permittivity of 5.7 to 8.0 by axis.", "The remaining notes are on the crystal's structure and ground state.", "The gap in r²SCAN is typically 20 to 30% too narrow, by our tests."], "caution": "Some of these results are doubtful; see the notes after them.", "structure": {"cell": {"a": 8.302, "b": 15.485, "c": 5.846}, "sites": [["Ca", "8d", 0.1421, 0.0909, 0], ["Ga", "8d", 0.0178, 0.2941, 0.2731], ["B", "8d", 0.24, 0.3917, 0.5401], ["O", "8d", 0.0368, 0.2288, 0.0182], ["O", "8d", 0.129, 0.0569, 0.5735], ["O", "8d", 0.1528, 0.3701, 0.7333], ["O", "8d", 0.1971, 0.3641, 0.3229]], "relaxed_in": "r²SCAN", "starting_structure": "a measured one from the Crystallography Open Database"}, "values": {"host_band_gap_eV": 5.86, "stable_charges": [1, 0, -1], "transition_levels": [{"charges": "+1/0", "above_valence_band_eV": 5.18, "below_conduction_band_eV": 0.68, "kind": "electron localised at the defect"}, {"charges": "0/-1", "above_valence_band_eV": null, "below_conduction_band_eV": null}], "formation_energy_with_fermi_level_at_valence_band_top_eV": {"+1": -3.42, "0": 1.76, "-1": 7.18}, "formation_energy_with_fermi_level_in_mid_gap_eV": -0.49, "growth_for_these_energies": {"favours_the_defect": "most", "chemical_potentials_from_elements_at_0_K_eV": {"Si": -2.73, "Ga": -0.18}, "in_equilibrium_with": ["the phases into which the crystal would decompose, in its place", "solid Ga₂O₃ from the Materials Project", "solid Ca₂B₂O₅ from the Materials Project", "solid GaO from our own calculations", "solid CaB₂O₄ from the Materials Project", "solid Ca₃Ga₂Si₃O₁₂ from the Materials Project"]}, "unpaired_electrons": {"+1": 0, "0": 1, "-1": 0}, "capture_of_a_carrier": {"charge_before": 0, "captures": "hole", "zero_phonon_line_eV": 5.18, "relaxation_energy_eV": 2.21, "mean_phonon_energy_meV": 66, "huang_rhys_factor": 33.6, "classical_barrier_to_nonradiative_capture_eV": 0.99, "emission_peak_if_radiative_eV": 2.97, "emission_width_at_300_K_eV": 0.97}}, "ground_state": {"method": "r²SCAN", "program": "our DFT code", "energy_above_hull_meV_per_atom": 10, "magnetic_order": "none"}, "notes_on_the_results": {"notes": ["Aligned by the mean electrostatic potential, HSE06's valence-band top lies 0.81 eV below r²SCAN's, and its conduction-band bottom 0.38 eV above r²SCAN's, whose gap is 4.66 eV with the supercell's settings. Unless it is said below, a deep level stays put while those edges move, so its depth changes by that edge's shift.", "At the level (+1/0) the electron is localised on and around one Ga (one with 4 O neighbours). Its energy is taken from the orbital that it fills, in the distorted cell with that orbital empty, since r²SCAN would spread it out, and moves with the conduction-band bottom from r²SCAN to HSE06. The level (0/−1) isn't settled, since if the localised electron comes out too deep, it comes out too near the conduction band. The crossing (+1/−1) doesn't depend on that, and lies 5.30 eV above the valence-band top.", "At a charge of +1, it has 4 O at 1.62 to 1.65 Å, where Ga had 4 O at 1.81 to 1.86 Å. At a charge of −1, it has 4 O at 1.64 to 1.74 Å, where Ga had 4 O at 1.81 to 1.86 Å, and lies 0.4 Å off the site, and one O atom has moved 1.4 Å off its site. At a charge of 0 the defect has the localised electron. 42% of its orbital is on one Ga, with 40% in all on three O nearby. The Ga's 4 bonds to O, of 1.80 to 1.87 Å, lengthen by between 0.08 and 0.30 Å. The Ga moves 0.21 Å relative to those neighbours.", "These energies put the crystal 10 meV per atom above its competing phases of other formulas, which is within the functional's error, so it is taken as level with them, which narrows the chemical potentials' range or fixes them.", "At a charge of 0 the defect can capture a hole from the valence-band top, which frees 5.18 eV. The atoms then move, by 4.2 amu^½ Å in mass-weighted distance, and give 2.21 eV to phonons, so the emission peaks at 2.97 eV. Of that relaxation, 0.39 eV is the correction for the cell's size, mostly for the ions' polarisation beyond it. The motion and its forces are only those within the cell. By the forces that set off that motion, the phonons' mean energy is 66 meV, and so the Huang–Rhys factor is 34. That makes the band 0.90 eV wide at half its height in the cold, and 0.97 eV at 300 K. The two states' parabolas cross 0.99 eV up, which is the classical barrier to capture without light. Any error in HSE06's gap passes into these energies. Stiff modes rule the phonons' mean energy, so the Huang–Rhys factor is a lower bound. The hole is taken from its band's edge, though by this method it first traps itself in this crystal, by 1.03 eV, which would lower the zero-phonon line by as much. In our tests in GaN, this method's emission peaks were 0.15 to 0.9 eV too low.", "These numbers aren't settled, and are only for information. Counted from the valence-band top, the runs put the level (0/−1) at 5.42 eV.", "O₂ is taken as no richer than at 1000 K and 1 bar, and all else is at 0 K. With the Fermi level less than 3.42 eV above the valence-band top its energy is below zero, so it would form until it had pushed the Fermi level back.", "The charge 0 is stable by only 0.12 eV, which is within this method's error, so it may not be stable at all. Only the nearest neighbours are listed, so longer bonds may be left out. HSE06 often makes so wide a gap too narrow, by a few tenths of an eV or, in the widest, by over 2 eV, so levels may lie further from one edge or both than is given, and one just inside the true gap may be missed. The edges' error also passes into the formation energies of charged states, and of those with a shallow or localised carrier."], "on_the_method": {"known_error": "Twenty donors' levels were 0.15 eV from measured ones on average, but the seven deeper than 0.1 eV were 0.4 off and the worst 1.4; formation energies were 0.5 eV off for Schottky and Frenkel pairs, nearly all in halides, and a like calculation of neutral oxygen vacancies was 0.8 eV off."}}, "run_times": {"this_property": ["Our DFT code, r²SCAN single point (28 atoms, 24 k-points): 9 s on 4 vCPUs (Intel Xeon 6975P-C).", "Our DFT code, HSE06 single point with band energies (28 atoms, 24 k-points, bands at 1 k-point): 1.7 min on 16 vCPUs (AMD EPYC).", "Our DFT code, r²SCAN single point with band energies (28 atoms, 48 k-points, bands at 4 k-points): 30 s on 4 vCPUs (AMD EPYC).", "Our DFT code, r²SCAN DFPT Γ-point phonons, permittivity and Born charges with their ground state (28 atoms, 24 k-points, further k-points of its own for the field's response): 82 s on 16 vCPUs (AMD EPYC).", "pydefect, finite-size charge corrections, 14 runs: 2 to 3 s each on 4 vCPUs (AMD EPYC), summing to 34 s.", "Its runs, timed or not, include those on the perfect crystal, and any on an element, but not those behind its hull of competing phases."]}}